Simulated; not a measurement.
{"fragment": "AlHF", "formula": "AlHF", "face": "NiAl(100)", "about": "Part of a network of reactions for the thermal atomic layer deposition of NiAl on itself. The slab was cut from the crystal at rev-vdW-DF2's lattice (a = 2.881 Å), and is 8.6 Å thick, with its lowest 57% of atoms held and Al outermost. In rev-vdW-DF2 its surface energy is 26% above that of the lowest face that was tried, (110), at chemical potentials midway between those of the film's equilibria with its two neighbouring solids. In rev-vdW-DF2's tests of this slab with Cl, CO and an adatom, a finer k-mesh than the energies' moved an energy of adsorption by up to 0.02 eV (1.4%), a wider cell (where the site was the same) by 0.007 eV (0.4%), and more held layers by 0.03 eV (1.9%), where the percentages are of those energies' mean size.", "method": "Plane-wave PAW DFT. rev-vdW-DF2 made the structures and vibrations, from starts that learned potentials proposed, and r²SCAN+rVV10, optB88-vdW and RPBE are single points on those structures. optB88-vdW is close kin to rev-vdW-DF2, so their agreement shows little, and RPBE has no dispersion, so it binds large fragments too weakly. A star marks what is adsorbed. Each fragment is alone in its cell on a clean face, where a film that grows is crowded and rough. Energies are electronic, with no zero-point energy unless they say so. The slab is Al48Ni36, with its lowest 48 atoms held, in a cell of 1.00 nm² by 25 Å, with a dipole correction. Its k-mesh is 2×2 shifted for structures and 3×3 shifted for energies, which are extrapolated from a Gaussian smearing of 0.2 eV. Each energy had a search for lower electronic states. rev-vdW-DF2's also tested for a magnet, and the other methods have spin only where it found one. Free molecules and solids were relaxed in rev-vdW-DF2 too, in cells and meshes of their own, and each method has one cutoff for them and the slab. Atoms count as bonded within 1.22 times the sum of their covalent radii plus 0.1 Å, and hollows of different stacking aren't told apart. Wavenumbers are with the slab held still, so by the reduced mass the stretch of a bond to one of its atoms is too low, by up to about half where that atom is much the lighter.", "search": "The learned potential PET-MAD relaxed 40 starts, which were made by docking it at random sites. It then tried 16 changes to the lowest. Another learned potential relaxed 96 more starts. DFT relaxed 4 of the proposed structures.", "known_errors": ["Against 9 binding energies of H, O and small molecules on Ru, Rh and Ir, derived from measurements, the mean absolute error was 0.33 eV (29% of the mean size) in rev-vdW-DF2, 0.49 (43%) in r²SCAN+rVV10, 0.33 (29%) in optB88-vdW and 0.29 (25%) in RPBE. In rev-vdW-DF2, all of them were too strong. RPBE's error is mostly that of NH₃ and two alkanes, which it binds too weakly or not at all. In rev-vdW-DF2, 7 differences between them of over 0.2 eV (0.61 on average) were 25% off, and 100% had the right sign. So rev-vdW-DF2 missed our pass mark (0.2 eV and 25%, with differences under 50% off and 85% right in sign). Trends between faces are barely tested. No measured case had a halogen, a precursor or a large ligand, or was on Mo or a compound.", "In all 26 whole reactions that were checked against tabulated enthalpies (of metal halides, carbonyls and RuO₄), all four methods put the way from the gaseous precursor to the film too far uphill, by a mean 1.6 to 1.9 eV a molecule (47% to 57% of the mean size). Their spread doesn't show this error, and how it's shared among the steps is unknown.", "A random 75 early fragments were searched again, about three times as hard and from another seed. In rev-vdW-DF2 that found a state over 0.1 eV lower (3% of a mean formation energy) in 6 of them, by at most 0.8 eV. The larger ones among them had had about 50 to 65 starts on PET-MAD, where later ones have 112."], "first_starts_that_became_something_else_on_PET-MAD": {"AlF* + H*": 3}, "formation_energy_eV": {"reaction": "Al(solid) + HF(g) → AlHF*", "rev-vdW-DF2": -2.63, "r²SCAN+rVV10": -2.77, "optB88-vdW": -2.82, "RPBE": -2.36, "range": "0.46 eV, 17% of their mean size (0.19 eV without RPBE)", "signs": "agree"}, "in_rev-vdW-DF2": {"bonded": "Al to 4 Al; H to 1 Al", "bonds_to_the_slab_Å": {"Al1–Al(s)": [2.67, 2.74, 2.75, 2.84], "H3–Al(s)": [1.7]}, "own_bonds_Å": {"Al1–F2": 1.67, "Al1–H3": 1.8}, "bader_charge_e": -0.67, "bader_charges_e": {"Al1": 1.04, "F2": -0.88, "H3": -0.83}, "work_function_eV": {"clean": 4.22, "with_it": 5.01}, "largest_move_of_a_slab_atom_Å": 0.17, "wavenumbers_cm-1": "71 86 136 165 214 439 786 1024 1487", "poses_and_their_eV_above_it_on_the_structures_mesh": [["Al to 4 Al; H to 1 Al", 0.0], ["Al to 4 Al; F to 1 Al", 0.14], ["Al to 4 Al and 1 Ni; F to 1 Al; H to 1 Al", 0.14]], "structure_Å": "Al1 0.00 0.00 1.92; F2 0.01 -0.06 3.59; H3 -0.32 1.75 1.66; Al(s) -0.41 2.05 -0.01; Al(s) 1.98 0.42 0.06; Al(s) -1.97 -0.36 0.06; Al(s) 0.38 -1.84 0.01"}, "run_times": ["a search for a fragment's poses with the learned potential PET-MAD (87 atoms): 165 s on 16 vCPUs (AMD EPYC).", "relaxations with a learned potential, and not DFT (87 atoms): 11 s on one shared H100.", "rev-vdW-DF2 relaxation of a slab, 5 runs (84 to 87 atoms): 53 to 183 s each on 16 vCPUs (AMD EPYC, Intel Xeon).", "rev-vdW-DF2 single point on a slab, with a search for lower electronic states, 3 runs (84 to 87 atoms): 25 to 684 s each on 16 vCPUs (AMD EPYC, Intel Xeon).", "r²SCAN+rVV10 single point on a slab, with a search for lower electronic states, 2 runs (84 to 87 atoms): 214 to 281 s each on 16 vCPUs (Intel Xeon).", "optB88-vdW single point on a slab, with a search for lower electronic states, 2 runs (84 to 87 atoms): 37 to 63 s each on 16 vCPUs (AMD EPYC, Intel Xeon).", "RPBE single point on a slab, with a search for lower electronic states, 2 runs (84 to 87 atoms): 57 to 58 s each on 16 vCPUs (Intel Xeon).", "rev-vdW-DF2 force constants of an adsorbate by finite differences in the DFT code (87 atoms): 278 s on 16 vCPUs (Intel Xeon)."]}